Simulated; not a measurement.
{"material": "amorphous SiO₂/largely crystalline HfO₂ with an oxide layer of Al", "family": "dipole layers between amorphous silica and largely crystalline hafnia", "design": {"dopant": "Al", "codopant": null, "share": 50}, "added_cations_1e14_per_cm2": {"Al": 7.26}, "method": "Learned potentials made this structure. NEP89 quenched the two films, and PET-MAD relaxed them, and then, with every mass set to 25 u, melted the middle of the stack at 5000 K, held it at 3200 K for 4.5 ps, cooled it to 1400 K in 9 ps and then to 100 K, and relaxed it. r²SCAN at 500 eV (PAW, Γ point, dipole correction) then relaxed it for up to 12 steps, towards 0.12 eV/Å. Atoms tagged 0 stayed where the potentials put them, and those tagged 2 moved as one body. The undoped stacks' and crystalline oxides' values were calculated beforehand in the DFT code, with the same PAW files. A threshold shift is the vacuum step of a blank, which is the same stack with a layer of HfO₂, less this stack's.", "check_against_measurements": "This method missed its check: for six elements, differences between mean shifts were 0.32 V off, where 0.25 was allowed and predicting no change gives 0.44. That supports a large change's direction, and not its size. The other quantities are unchecked. Measured with Al alone, in other stacks: +40 mV for each 10¹⁴/cm² (Suarez-Segovia et al., IEEE Electron Device Letters), and +0.12 V for 0.56 nm of its oxide (Zheng et al., IEEE Transactions on Electron Devices, 2022).", "limits": "There is no silicon channel, gate metal or fixed charge, and the layer was put at the interface by hand. The potentials have no explicit long-range electrostatics. PET-MAD's energies favour large dipoles more than r²SCAN's do, so it probably exaggerates differences between layers. The slab's free faces can set its gap. The melt's height is fixed by an assumed volume for each oxide, which the added thickness mostly repeats.", "note": "This is one small glass. Its step scatters from glass to glass by 0.6 to 1.2 V, depending on the layer, so only the mean of many is a prediction. A state's shares are as the DFT code divides it among the atoms, and another division would give other shares.", "zero_of_the_shifts": "The blank only adds HfO₂ to HfO₂, which should shift nothing, yet its vacuum step lies 0.26 ± 0.05 V from that of the stack with no layer, for an unknown cause. So the zero of these shifts is unsure by about that much, and those from the blank were mostly more negative than the measured ones.", "threshold_shift_of_all_cells_V": {"mean": 0.183, "standard_error": 0.08, "cells": 128, "mean_from_the_stack_with_no_layer": 0.448}, "r2SCAN": {"vacuum_step_hafnia_less_silica_eV": -1.625, "slab_gap_eV": 4.364, "highest_filled_state_shares": {"O": 0.96, "Si": 0.0, "Hf": 0.04, "Al": 0.0}, "lowest_empty_state_shares": {"O": 0.39, "Si": 0.0, "Hf": 0.61, "Al": 0.0}, "threshold_shift_V": 0.571, "largest_force_left_eV_per_angstrom": 0.096, "dopants": {"Al": {"effective_coordination_number": 4.04, "oxygen_bond_angstrom": 1.792, "share_of_its_oxygens_on_Si": 0.44, "share_of_its_oxygens_on_Hf": 0.76}}, "Si_O_Si_bridges": 42, "oxygens_on_one_Si": 12, "O_O_bonds": 0}, "structure_from_the_learned_potentials": {"cell_angstrom": [10.5, 10.5, 29.0], "elements": "O Si O O O Si Si Si Si O O Si O O Si O O Si O O O Si O O O O O Si Si Si O O O O O Si O Si O Si O O O Si Si O O O Si Si O O Si O Si O O O O O O Si O O Si O O O O O O Si Hf O O Hf O Hf O Hf O O Hf O Hf O O O O O Hf Hf Hf O O Hf O O O Hf O Hf O Hf O O O O Hf Hf Hf Hf O Hf O O O Hf O O O O O Hf O Hf O O O O Hf O O O O Hf O O O O O Hf O O Al O O Al Al O O O Al Al O O Al Al Al O O O O O", "tags": "00010110100001111010110111100011010001011100000110011110100001100101011122221121112222111111222122112222111122111222211221212211111221112122221111111111111111111111", "positions_angstrom": [[9.705, 2.914, 5.53], [5.353, 4.503, 6.94], [2.316, 9.972, 6.054], [6.206, 3.888, 10.914], [0.91, 6.389, 7.87], [10.496, 7.47, 11.149], [6.266, 9.905, 11.837], [0.956, 6.766, 6.271], [2.581, 5.571, 14.409], [6.154, 0.969, 8.136], [7.594, 1.298, 5.968], [10.492, 2.656, 8.68], [0.578, 3.699, 7.584], [7.759, 8.87, 9.892], [4.078, 2.046, 11.536], [1.264, 7.33, 10.141], [1.531, 10.176, 10.727], [9.18, 1.547, 6.306], [5.378, 10.167, 10.478], [6.654, 5.392, 6.561], [2.726, 7.02, 15.144], [1.487, 0.558, 12.099], [1.204, 1.643, 9.058], [3.918, 4.877, 15.073], [9.814, 8.94, 11.49], [5.482, 1.92, 12.39], [0.446, 7.095, 12.627], [7.882, 5.614, 7.566], [3.874, 9.891, 6.591], [2.011, 6.292, 9.056], [5.636, 7.518, 14.959], [6.478, 6.37, 10.178], [5.508, 2.968, 6.423], [2.682, 5.632, 12.808], [10.183, 0.298, 5.957], [0.75, 9.684, 6.52], [4.953, 0.424, 5.888], [7.804, 7.254, 9.821], [9.308, 1.839, 7.905], [2.225, 4.607, 11.621], [9.629, 0.311, 9.823], [3.336, 3.459, 11.748], [0.666, 5.363, 5.448], [6.073, 1.426, 6.57], [3.725, 6.947, 6.753], [9.153, 5.271, 6.722], [5.13, 4.514, 8.561], [2.285, 5.033, 10.04], [10.079, 3.116, 11.6], [10.303, 4.247, 6.263], [4.221, 5.457, 6.296], [9.871, 3.296, 10.012], [0.702, 0.148, 9.431], [1.039, 10.34, 13.45], [6.322, 4.816, 9.66], [3.804, 10.355, 8.155], [1.327, 4.7, 14.998], [2.442, 7.147, 5.817], [4.506, 8.368, 6.516], [0.769, 9.697, 8.153], [0.193, 8.203, 6.054], [8.733, 9.851, 10.723], [7.707, 0.2, 11.655], [7.91, 7.113, 8.217], [4.909, 0.551, 9.105], [6.495, 8.325, 12.141], [7.689, 4.542, 8.788], [4.247, 1.798, 9.927], [3.37, 6.848, 8.35], [3.033, 1.027, 12.261], [9.171, 6.696, 10.531], [0.87, 3.397, 15.859], [0.915, 6.434, 23.114], [0.906, 2.432, 21.546], [0.914, 4.957, 21.73], [4.413, 1.18, 23.126], [8.212, 2.564, 17.536], [3.297, 1.165, 16.915], [2.664, 5.283, 23.546], [8.231, 1.94, 19.542], [1.876, 1.024, 18.439], [7.242, 0.131, 16.106], [6.162, 3.843, 22.02], [6.165, 0.032, 23.552], [0.911, 1.177, 23.126], [7.911, 10.21, 21.732], [6.399, 4.112, 13.916], [3.862, 2.909, 17.66], [2.613, 9.018, 19.848], [0.846, 3.569, 17.452], [8.42, 4.271, 14.411], [4.397, 3.94, 19.181], [7.913, 6.433, 23.116], [4.409, 7.681, 21.538], [0.913, 10.212, 21.724], [9.304, 9.063, 16.163], [2.661, 2.474, 23.5], [7.908, 2.433, 21.54], [2.273, 10.013, 15.903], [7.505, 4.531, 17.797], [6.165, 7.723, 23.494], [7.912, 1.182, 23.124], [4.414, 10.208, 21.737], [2.663, 3.842, 22.024], [9.614, 3.566, 19.849], [4.469, 10.345, 17.7], [2.548, 3.687, 19.932], [8.823, 5.922, 13.626], [6.162, 9.095, 22.022], [9.662, 9.098, 22.01], [6.338, 9.815, 17.767], [4.587, 6.664, 16.31], [6.964, 0.565, 19.098], [4.413, 6.428, 23.121], [2.656, 7.726, 23.491], [9.655, 2.478, 23.502], [7.908, 7.683, 21.531], [0.854, 9.844, 19.205], [4.274, 5.878, 18.939], [9.664, 5.288, 23.544], [4.412, 4.957, 21.731], [3.094, 7.704, 17.433], [9.663, 7.728, 23.481], [4.206, 7.842, 19.206], [4.409, 2.429, 21.541], [2.661, 9.094, 22.016], [5.613, 7.812, 17.647], [10.025, 1.018, 19.381], [0.21, 7.87, 15.326], [6.137, 8.674, 19.837], [8.005, 7.796, 19.489], [9.664, 0.034, 23.542], [6.163, 5.282, 23.544], [8.133, 8.675, 17.678], [8.391, 8.448, 14.428], [0.874, 2.723, 19.27], [2.658, 0.031, 23.545], [5.746, 4.736, 16.776], [7.912, 4.96, 21.729], [0.915, 7.682, 21.527], [6.16, 2.474, 23.495], [9.661, 3.845, 22.025], [6.389, 3.604, 19.585], [9.658, 8.875, 19.924], [1.825, 8.267, 16.257], [4.953, 1.95, 15.428], [9.889, 2.991, 15.298], [6.731, 3.181, 12.358], [8.673, 1.699, 15.989], [8.094, 5.982, 18.946], [1.793, 2.058, 15.503], [8.623, 3.29, 12.375], [5.244, 3.734, 15.283], [6.281, 0.98, 14.729], [6.016, 10.153, 13.57], [0.692, 4.225, 12.03], [1.095, 0.472, 15.026], [6.666, 8.375, 13.879], [9.788, 7.317, 13.878], [8.402, 5.071, 16.2], [0.345, 1.727, 11.937], [7.645, 2.09, 14.621], [0.511, 8.9, 17.516], [9.955, 0.431, 15.82]]}, "structure_after_r2SCAN": {"cell_angstrom": [10.5, 10.5, 29.0], "elements": "O Si O O O Si Si Si Si O O Si O O Si O O Si O O O Si O O O O O Si Si Si O O O O O Si O Si O Si O O O Si Si O O O Si Si O O Si O Si O O O O O O Si O O Si O O O O O O Si Hf O O Hf O Hf O Hf O O Hf O Hf O O O O O Hf Hf Hf O O Hf O O O Hf O Hf O Hf O O O O Hf Hf Hf Hf O Hf O O O Hf O O O O O Hf O Hf O O O O Hf O O O O Hf O O O O O Hf O O Al O O Al Al O O O Al Al O O Al Al Al O O O O O", "tags": "00010110100001111010110111100011010001011100000110011110100001100101011122221121112222111111222122112222111122111222211221212211111221112122221111111111111111111111", "positions_angstrom": [[9.705, 2.914, 5.53], [5.353, 4.503, 6.94], [2.316, 9.972, 6.054], [6.243, 3.878, 10.912], [0.91, 6.389, 7.87], [10.496, 7.448, 11.11], [6.302, 9.822, 11.789], [0.956, 6.766, 6.271], [2.646, 5.382, 14.355], [6.154, 0.969, 8.136], [7.594, 1.298, 5.968], [10.492, 2.656, 8.68], [0.578, 3.699, 7.584], [7.786, 8.881, 9.85], [4.095, 1.995, 11.538], [1.273, 7.338, 10.117], [1.586, 10.146, 10.685], [9.18, 1.547, 6.306], [5.388, 10.13, 10.461], [6.654, 5.392, 6.561], [2.805, 6.82, 15.09], [1.529, 0.485, 12.077], [1.204, 1.643, 9.058], [3.995, 4.673, 14.967], [9.838, 8.92, 11.468], [5.508, 1.856, 12.354], [0.459, 7.006, 12.56], [7.882, 5.614, 7.566], [3.874, 9.891, 6.591], [2.011, 6.292, 9.056], [5.726, 7.363, 14.876], [6.463, 6.368, 10.154], [5.508, 2.968, 6.423], [2.701, 5.56, 12.767], [10.183, 0.298, 5.957], [0.75, 9.684, 6.52], [4.953, 0.424, 5.888], [7.791, 7.258, 9.817], [9.308, 1.839, 7.905], [2.231, 4.544, 11.586], [9.658, 0.321, 9.837], [3.349, 3.407, 11.721], [0.666, 5.363, 5.448], [6.073, 1.426, 6.57], [3.725, 6.947, 6.753], [9.153, 5.271, 6.722], [5.13, 4.514, 8.561], [2.263, 5.012, 10.021], [10.113, 3.036, 11.588], [10.303, 4.247, 6.263], [4.221, 5.457, 6.296], [9.879, 3.281, 10.016], [0.724, 0.145, 9.426], [1.079, 10.201, 13.387], [6.324, 4.809, 9.656], [3.804, 10.355, 8.155], [1.419, 4.494, 14.973], [2.442, 7.147, 5.817], [4.506, 8.368, 6.516], [0.769, 9.697, 8.153], [0.193, 8.203, 6.054], [8.762, 9.838, 10.705], [7.721, 0.164, 11.641], [7.91, 7.113, 8.217], [4.909, 0.551, 9.105], [6.589, 8.24, 12.062], [7.689, 4.542, 8.788], [4.244, 1.778, 9.927], [3.37, 6.848, 8.35], [3.063, 0.973, 12.274], [9.157, 6.688, 10.517], [0.965, 3.166, 15.799], [1.029, 5.989, 23.044], [1.021, 1.987, 21.476], [1.029, 4.512, 21.66], [4.527, 0.735, 23.057], [8.3, 2.286, 17.468], [3.409, 0.916, 16.829], [2.778, 4.838, 23.476], [8.331, 1.611, 19.448], [2.002, 0.708, 18.377], [7.335, -0.122, 16.039], [6.276, 3.398, 21.95], [6.279, -0.413, 23.483], [1.025, 0.732, 23.056], [8.025, 9.765, 21.662], [6.479, 3.948, 13.895], [3.964, 2.642, 17.612], [2.72, 8.664, 19.793], [0.934, 3.278, 17.398], [8.49, 4.083, 14.391], [4.485, 3.626, 19.162], [8.027, 5.988, 23.047], [4.524, 7.236, 21.469], [1.027, 9.767, 21.655], [9.4, 8.851, 16.12], [2.776, 2.029, 23.431], [8.022, 1.988, 21.471], [2.367, 9.778, 15.817], [7.547, 4.233, 17.737], [6.279, 7.278, 23.424], [8.026, 0.736, 23.055], [4.528, 9.763, 21.668], [2.777, 3.396, 21.955], [9.727, 3.195, 19.797], [4.598, 10.089, 17.554], [2.647, 3.306, 19.877], [8.887, 5.738, 13.618], [6.277, 8.65, 21.952], [9.776, 8.653, 21.941], [6.442, 9.501, 17.668], [4.682, 6.449, 16.197], [7.107, 0.195, 19.026], [4.528, 5.983, 23.052], [2.771, 7.281, 23.422], [9.769, 2.032, 23.433], [8.023, 7.238, 21.462], [0.965, 9.523, 19.166], [4.36, 5.55, 18.895], [9.778, 4.843, 23.474], [4.526, 4.512, 21.661], [3.205, 7.451, 17.365], [9.777, 7.283, 23.412], [4.312, 7.5, 19.145], [4.524, 1.984, 21.471], [2.776, 8.649, 21.947], [5.709, 7.51, 17.582], [10.124, 0.67, 19.289], [0.285, 7.654, 15.266], [6.244, 8.321, 19.776], [8.103, 7.469, 19.414], [9.778, -0.412, 23.472], [6.277, 4.836, 23.475], [8.233, 8.347, 17.593], [8.468, 8.28, 14.368], [0.984, 2.375, 19.186], [2.772, -0.414, 23.475], [5.823, 4.505, 16.682], [8.026, 4.515, 21.659], [1.029, 7.237, 21.458], [6.274, 2.029, 23.426], [9.775, 3.4, 21.956], [6.485, 3.237, 19.525], [9.792, 8.492, 19.848], [1.919, 8.038, 16.203], [5.026, 1.747, 15.368], [9.985, 2.782, 15.22], [6.776, 3.087, 12.303], [8.789, 1.488, 15.916], [8.116, 5.647, 18.921], [1.895, 1.84, 15.434], [8.655, 3.152, 12.353], [5.305, 3.522, 15.211], [6.371, 0.789, 14.708], [6.057, 10.012, 13.523], [0.714, 4.148, 12.028], [1.183, 0.258, 14.979], [6.745, 8.244, 13.801], [9.833, 7.145, 13.83], [8.514, 4.815, 16.204], [0.387, 1.654, 11.927], [7.714, 1.903, 14.604], [0.618, 8.665, 17.441], [10.061, 0.224, 15.797]]}, "run_times": ["melt and quench of 2 cells with the learned potential PET-MAD, 64 runs (164 atoms): 2,243 to 5,578 s each on 4 vCPUs (AMD EPYC, Intel Xeon).", "r²SCAN relaxation, 128 runs (164 atoms): 92 to 671 s each on 16 vCPUs (AMD EPYC, Intel Xeon).", "HSE06 single point, 4 runs (164 atoms): 344 to 856 s each on 16 vCPUs (AMD EPYC, Intel Xeon)."]}